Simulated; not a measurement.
{"material": "amorphous Sc₀.₉Sr₀.₁O₁.₄₅ on 4H-SiC", "family": "amorphous insulators on GaN and silicon carbide", "design": {"channel": "4H-SiC", "host": "Sc", "guest": "Sr", "share": 0.1, "nitrogen": 0}, "what": "one periodic stack of amorphous Sc₀.₉Sr₀.₁O₁.₄₅ and 4H-SiC(0001), with two interfaces", "formula": "Sc36Sr4C120H24O70Si120", "method": "Quenched from the melt with the learned potential PET-MAD, and partly relaxed in r²SCAN with the channel's inner planes held. The barriers use this stack's line-up, HSE06 edges for the channel, and dielectric-dependent PBE0 edges for the vibrating glass. The channel is two mirrored halves, whose backs are capped with hydrogen and face each other across a gap.", "check_against_measurements": {"summary": "Barriers for holes were compared with 18 photoemission values from three groups, mostly of simple oxides on GaN. A change of insulator within one group's values was 0.63 eV off, against 1.03 eV for predicting no change, but among the metal oxides alone it was hardly better than predicting no change. Barriers for electrons failed the same check (1.6 eV off, no better than no change), and oxynitrides, the interface's own dipole and the other properties are unchecked.", "properties": {"barrier for holes": {"bar": "missed, with an error in a change of 0.63 eV, where 0.5 was allowed and predicting no change gives 1.03", "least_change_taken_as_resolved": "0.65 eV"}}, "failed": {"barrier for electrons": "an error in a change of 1.63 eV, against a bar of 0.50 and 1.60 for predicting no change"}}, "known_limit": "Against 12 measured cases on GaN and SiC, ten of this method's conduction edges were within about 0.8 eV, as often high as low. MgO's was about 3 eV too low, and that of an oxide of Al and Ti 1.5 eV too high. So a change in the barrier for electrons between insulators was no better than predicting none.", "caveats": ["By our own rule, a cell is partly crystallised if its cations' strongest Bragg peak is over half a perfect crystal's. Glassy ones have 0.15 to 0.4 of it, and some lie between.", "The hybrid's gaps of these glasses can miss those of real films by about 2 eV either way. Silica's is 9.9 eV against a measured 8.9 (Afanas'ev and Stesmans, 2000), and MgO's barriers on GaN are 2.3 eV for holes and 0.1 for electrons, against a measured 1.2 and 2.8 (Supardan and colleagues, 2019)."], "quench_ps": 13.8, "partly_crystallised": false, "strongest_bragg_peak_of_the_cations": 0.287, "barriers_ev": {"electrons": 0.294, "holes": 2.482}, "r2scan_gap_at_one_k_point_ev": 2.292, "largest_force_left_ev_angstrom": 0.072, "structure_from_learned_potential": {"lattice_angstrom": [[9.228, 5.328, 0.0], [-9.228, 5.328, 0.0], [0.0, 0.0, 46.122]], "sites_fractional": [["Si", 0.0005, 0.5002, 0.5945], ["Si", 0.1636, 0.8327, 0.5943], ["Si", 0.9996, 0.0003, 0.5944], ["Si", 0.1666, 0.3332, 0.595], ["Si", 0.3323, 0.6672, 0.594], ["Si", 0.3325, 0.1667, 0.595], ["Si", 0.4998, 0.5028, 0.5945], ["Si", 0.6659, 0.8349, 0.5946], ["Si", 0.498, 0.9994, 0.5938], ["Si", 0.6647, 0.3356, 0.5943], ["Si", 0.8328, 0.6682, 0.5947], ["Si", 0.8331, 0.1674, 0.5933], ["C", 0.1661, 0.667, 0.5805], ["C", 0.3319, 0.9993, 0.5809], ["C", 0.1654, 0.1672, 0.5809], ["C", 0.3314, 0.5001, 0.5809], ["C", 0.4989, 0.8331, 0.5805], ["C", 0.4989, 0.3349, 0.5808], ["C", 0.6667, 0.6688, 0.5807], ["C", 0.8332, 0.0008, 0.5807], ["C", 0.6657, 0.1676, 0.5808], ["C", 0.8336, 0.5009, 0.5811], ["C", 0.9991, 0.8346, 0.5804], ["C", 0.0003, 0.3334, 0.5808], ["Si", 0.1665, 0.6667, 0.5397], ["Si", 0.3329, 0.9998, 0.5398], ["Si", 0.1664, 0.1668, 0.5399], ["Si", 0.3328, 0.4998, 0.5398], ["Si", 0.4997, 0.8331, 0.5396], ["Si", 0.4998, 0.3337, 0.5399], ["Si", 0.6667, 0.6671, 0.5399], ["Si", 0.8334, 0.9999, 0.5397], ["Si", 0.6664, 0.1669, 0.5396], ["Si", 0.8333, 0.5002, 0.5399], ["Si", 0.9998, 0.8336, 0.5397], ["Si", 0.0003, 0.3334, 0.5397], ["C", 0.1667, 0.5, 0.526], ["C", 0.3333, 0.8333, 0.526], ["C", 0.1667, 1.0, 0.526], ["C", 0.3333, 0.3333, 0.526], ["C", 0.5, 0.6667, 0.526], ["C", 0.5, 0.1667, 0.526], ["C", 0.6667, 0.5, 0.526], ["C", 0.8333, 0.8333, 0.526], ["C", 0.6667, 1.0, 0.526], ["C", 0.8333, 0.3333, 0.526], ["C", 0.0, 0.6667, 0.526], ["C", 0.0, 0.1667, 0.526], ["Si", 0.1667, 0.5, 0.485], ["Si", 0.3333, 0.8333, 0.485], ["Si", 0.1667, 1.0, 0.485], ["Si", 0.3333, 0.3333, 0.485], ["Si", 0.5, 0.6667, 0.485], ["Si", 0.5, 0.1667, 0.485], ["Si", 0.6667, 0.5, 0.485], ["Si", 0.8333, 0.8333, 0.485], ["Si", 0.6667, 1.0, 0.485], ["Si", 0.8333, 0.3333, 0.485], ["Si", 0.0, 0.6667, 0.485], ["Si", 0.0, 0.1667, 0.485], ["C", 0.1667, 0.6667, 0.4713], ["C", 0.3333, 0.0, 0.4713], ["C", 0.1667, 0.1667, 0.4713], ["C", 0.3333, 0.5, 0.4713], ["C", 0.5, 0.8333, 0.4713], ["C", 0.5, 0.3333, 0.4713], ["C", 0.6667, 0.6667, 0.4713], ["C", 0.8333, 0.0, 0.4713], ["C", 0.6667, 0.1667, 0.4713], ["C", 0.8333, 0.5, 0.4713], ["C", 0.0, 0.8333, 0.4713], ["C", 0.0, 0.3333, 0.4713], ["Si", 0.1667, 0.6667, 0.4304], ["Si", 0.3333, 0.0, 0.4304], ["Si", 0.1667, 0.1667, 0.4304], ["Si", 0.3333, 0.5, 0.4304], ["Si", 0.5, 0.8333, 0.4304], ["Si", 0.5, 0.3333, 0.4304], ["Si", 0.6667, 0.6667, 0.4304], ["Si", 0.8333, 0.0, 0.4304], ["Si", 0.6667, 0.1667, 0.4304], ["Si", 0.8333, 0.5, 0.4304], ["Si", 0.0, 0.8333, 0.4304], ["Si", 0.0, 0.3333, 0.4304], ["C", 1.0, 0.5, 0.4169], ["C", 0.1667, 0.8333, 0.4169], ["C", 0.0, 0.0, 0.4169], ["C", 0.1667, 0.3333, 0.4169], ["C", 0.3333, 0.6667, 0.4169], ["C", 0.3333, 0.1667, 0.4169], ["C", 0.5, 0.5, 0.4169], ["C", 0.6667, 0.8333, 0.4169], ["C", 0.5, 1.0, 0.4169], ["C", 0.6667, 0.3333, 0.4169], ["C", 0.8333, 0.6667, 0.4169], ["C", 0.8333, 0.1667, 0.4169], ["Si", 1.0, 0.5, 0.3758], ["Si", 0.1667, 0.8333, 0.3758], ["Si", 0.0, 0.0, 0.3758], ["Si", 0.1667, 0.3333, 0.3758], ["Si", 0.3333, 0.6667, 0.3758], ["Si", 0.3333, 0.1667, 0.3758], ["Si", 0.5, 0.5, 0.3758], ["Si", 0.6667, 0.8333, 0.3758], ["Si", 0.5, 1.0, 0.3758], ["Si", 0.6667, 0.3333, 0.3758], ["Si", 0.8333, 0.6667, 0.3758], ["Si", 0.8333, 0.1667, 0.3758], ["C", 0.1667, 0.6667, 0.3621], ["C", 0.3333, 0.0, 0.3621], ["C", 0.1667, 0.1667, 0.3621], ["C", 0.3333, 0.5, 0.3621], ["C", 0.5, 0.8333, 0.3621], ["C", 0.5, 0.3333, 0.3621], ["C", 0.6667, 0.6667, 0.3621], ["C", 0.8333, 0.0, 0.3621], ["C", 0.6667, 0.1667, 0.3621], ["C", 0.8333, 0.5, 0.3621], ["C", 0.0, 0.8333, 0.3621], ["C", 0.0, 0.3333, 0.3621], ["H", 0.1667, 0.6667, 0.3389], ["H", 0.3333, 0.0, 0.3389], ["H", 0.1667, 0.1667, 0.3389], ["H", 0.3333, 0.5, 0.3389], ["H", 0.5, 0.8333, 0.3389], ["H", 0.5, 0.3333, 0.3389], ["H", 0.6667, 0.6667, 0.3389], ["H", 0.8333, 0.0, 0.3389], ["H", 0.6667, 0.1667, 0.3389], ["H", 0.8333, 0.5, 0.3389], ["H", 0.0, 0.8333, 0.3389], ["H", 0.0, 0.3333, 0.3389], ["Si", 0.005, 0.5049, 0.0001], ["Si", 0.1712, 0.8384, 0.9996], ["Si", 0.0025, 0.0045, 0.0003], ["Si", 0.1682, 0.337, 0.999], ["Si", 0.3396, 0.6719, 0.999], ["Si", 0.3372, 0.1714, 0.9998], ["Si", 0.5025, 0.5043, 0.9983], ["Si", 0.6745, 0.8427, 0.999], ["Si", 0.504, 0.0036, 0.9989], ["Si", 0.6677, 0.3369, 0.9997], ["Si", 0.8368, 0.6683, 0.9986], ["Si", 0.8363, 0.1769, 0.0011], ["C", 0.1718, 0.6719, 0.013], ["C", 0.3369, 0.0039, 0.013], ["C", 0.1694, 0.1702, 0.0132], ["C", 0.3356, 0.5038, 0.0128], ["C", 0.5051, 0.8376, 0.0129], ["C", 0.5021, 0.338, 0.0134], ["C", 0.6706, 0.6718, 0.0118], ["C", 0.8376, 0.0073, 0.0137], ["C", 0.6667, 0.1699, 0.0137], ["C", 0.8367, 0.5031, 0.0134], ["C", 0.0027, 0.8364, 0.0129], ["C", 0.0049, 0.3397, 0.0139], ["Si", 0.1676, 0.6675, 0.0543], ["Si", 0.334, 0.0007, 0.0543], ["Si", 0.1672, 0.1674, 0.0544], ["Si", 0.3337, 0.5006, 0.054], ["Si", 0.5009, 0.8339, 0.0541], ["Si", 0.5002, 0.3342, 0.0543], ["Si", 0.6672, 0.6674, 0.0537], ["Si", 0.8338, 0.001, 0.0546], ["Si", 0.6661, 0.167, 0.0545], ["Si", 0.8338, 0.5005, 0.0543], ["Si", 0.0004, 0.8336, 0.0543], ["Si", 0.0011, 0.3346, 0.0547], ["C", 0.1667, 0.5, 0.0681], ["C", 0.3333, 0.8333, 0.0681], ["C", 0.1667, 1.0, 0.0681], ["C", 0.3333, 0.3333, 0.0681], ["C", 0.5, 0.6667, 0.0681], ["C", 0.5, 0.1667, 0.0681], ["C", 0.6667, 0.5, 0.0681], ["C", 0.8333, 0.8333, 0.0681], ["C", 0.6667, 1.0, 0.0681], ["C", 0.8333, 0.3333, 0.0681], ["C", 0.0, 0.6667, 0.0681], ["C", 0.0, 0.1667, 0.0681], ["Si", 0.1667, 0.5, 0.1092], ["Si", 0.3333, 0.8333, 0.1092], ["Si", 0.1667, 1.0, 0.1092], ["Si", 0.3333, 0.3333, 0.1092], ["Si", 0.5, 0.6667, 0.1092], ["Si", 0.5, 0.1667, 0.1092], ["Si", 0.6667, 0.5, 0.1092], ["Si", 0.8333, 0.8333, 0.1092], ["Si", 0.6667, 1.0, 0.1092], ["Si", 0.8333, 0.3333, 0.1092], ["Si", 0.0, 0.6667, 0.1092], ["Si", 0.0, 0.1667, 0.1092], ["C", 0.1667, 0.6667, 0.1229], ["C", 0.3333, 0.0, 0.1229], ["C", 0.1667, 0.1667, 0.1229], ["C", 0.3333, 0.5, 0.1229], ["C", 0.5, 0.8333, 0.1229], ["C", 0.5, 0.3333, 0.1229], ["C", 0.6667, 0.6667, 0.1229], ["C", 0.8333, 0.0, 0.1229], ["C", 0.6667, 0.1667, 0.1229], ["C", 0.8333, 0.5, 0.1229], ["C", 0.0, 0.8333, 0.1229], ["C", 0.0, 0.3333, 0.1229], ["Si", 0.1667, 0.6667, 0.1638], ["Si", 0.3333, 0.0, 0.1638], ["Si", 0.1667, 0.1667, 0.1638], ["Si", 0.3333, 0.5, 0.1638], ["Si", 0.5, 0.8333, 0.1638], ["Si", 0.5, 0.3333, 0.1638], ["Si", 0.6667, 0.6667, 0.1638], ["Si", 0.8333, 0.0, 0.1638], ["Si", 0.6667, 0.1667, 0.1638], ["Si", 0.8333, 0.5, 0.1638], ["Si", 0.0, 0.8333, 0.1638], ["Si", 0.0, 0.3333, 0.1638], ["C", 1.0, 0.5, 0.1773], ["C", 0.1667, 0.8333, 0.1773], ["C", 0.0, 0.0, 0.1773], ["C", 0.1667, 0.3333, 0.1773], ["C", 0.3333, 0.6667, 0.1773], ["C", 0.3333, 0.1667, 0.1773], ["C", 0.5, 0.5, 0.1773], ["C", 0.6667, 0.8333, 0.1773], ["C", 0.5, 1.0, 0.1773], ["C", 0.6667, 0.3333, 0.1773], ["C", 0.8333, 0.6667, 0.1773], ["C", 0.8333, 0.1667, 0.1773], ["Si", 1.0, 0.5, 0.2184], ["Si", 0.1667, 0.8333, 0.2184], ["Si", 0.0, 0.0, 0.2184], ["Si", 0.1667, 0.3333, 0.2184], ["Si", 0.3333, 0.6667, 0.2184], ["Si", 0.3333, 0.1667, 0.2184], ["Si", 0.5, 0.5, 0.2184], ["Si", 0.6667, 0.8333, 0.2184], ["Si", 0.5, 1.0, 0.2184], ["Si", 0.6667, 0.3333, 0.2184], ["Si", 0.8333, 0.6667, 0.2184], ["Si", 0.8333, 0.1667, 0.2184], ["C", 0.1667, 0.6667, 0.232], ["C", 0.3333, 0.0, 0.232], ["C", 0.1667, 0.1667, 0.232], ["C", 0.3333, 0.5, 0.232], ["C", 0.5, 0.8333, 0.232], ["C", 0.5, 0.3333, 0.232], ["C", 0.6667, 0.6667, 0.232], ["C", 0.8333, 0.0, 0.232], ["C", 0.6667, 0.1667, 0.232], ["C", 0.8333, 0.5, 0.232], ["C", 0.0, 0.8333, 0.232], ["C", 0.0, 0.3333, 0.232], ["H", 0.1667, 0.6667, 0.2552], ["H", 0.3333, 0.0, 0.2552], ["H", 0.1667, 0.1667, 0.2552], ["H", 0.3333, 0.5, 0.2552], ["H", 0.5, 0.8333, 0.2552], ["H", 0.5, 0.3333, 0.2552], ["H", 0.6667, 0.6667, 0.2552], ["H", 0.8333, 0.0, 0.2552], ["H", 0.6667, 0.1667, 0.2552], ["H", 0.8333, 0.5, 0.2552], ["H", 0.0, 0.8333, 0.2552], ["H", 0.0, 0.3333, 0.2552], ["O", 0.834, 0.1707, 0.6298], ["O", 0.3228, 0.9098, 0.7952], ["O", 0.133, 0.9885, 0.6817], ["Sc", 0.1585, 0.6723, 0.6572], ["O", 0.4933, 0.4526, 0.8377], ["O", 0.8341, 0.6713, 0.6298], ["O", 0.3287, 0.8068, 0.6822], ["O", 0.1743, 0.8421, 0.9633], ["O", 0.9798, 0.1679, 0.6806], ["O", 0.1891, 0.572, 0.9008], ["Sc", 0.5979, 0.9222, 0.8326], ["Sc", 0.8037, 0.1657, 0.7137], ["O", 0.1659, 0.5084, 0.6818], ["O", 0.1814, 0.6149, 0.744], ["Sc", 0.8848, 0.8362, 0.8248], ["O", 0.4316, 0.6983, 0.8402], ["Sc", 0.9998, 0.547, 0.7217], ["Sc", 0.6679, 0.1755, 0.6518], ["O", 0.325, 0.162, 0.6295], ["Sr", 0.1113, 0.6796, 0.7909], ["O", 0.4896, 0.6726, 0.6844], ["O", 0.6993, 0.0139, 0.912], ["Sc", 0.8207, 0.9758, 0.8818], ["O", 0.1679, 0.3306, 0.9635], ["Sc", 0.4965, 0.8395, 0.657], ["Sc", 0.4966, 0.947, 0.7697], ["O", 0.897, 0.1834, 0.7908], ["O", 0.7722, 0.4484, 0.7903], ["O", 0.9942, 0.1612, 0.9027], ["Sc", 0.3709, 0.0409, 0.9341], ["O", 0.0127, 0.5124, 0.9639], ["O", 0.9671, 0.6793, 0.7479], ["Sc", 0.9559, 0.1979, 0.8323], ["O", 0.8416, 0.3529, 0.9034], ["O", 0.6728, 0.3431, 0.9646], ["Sc", 0.8347, 0.9885, 0.6588], ["O", 0.6132, 0.2721, 0.8495], ["O", 0.3525, 0.851, 0.9162], ["O", 0.9986, 0.6622, 0.6835], ["Sc", 0.835, 0.4694, 0.9405], ["O", 0.4612, 0.955, 0.8577], ["Sc", 0.1806, 0.6729, 0.9374], ["O", 0.5975, 0.1012, 0.8028], ["Sc", 0.035, 0.3728, 0.8919], ["O", 0.3127, 0.3162, 0.8982], ["Sc", 0.3288, 0.6769, 0.7129], ["Sr", 0.475, 0.6036, 0.7936], ["Sc", 0.7883, 0.6326, 0.7689], ["O", 0.1475, 0.8181, 0.6296], ["O", 0.5054, 0.0002, 0.6296], ["Sc", 0.4251, 0.0705, 0.8288], ["O", 0.3074, 0.1341, 0.8536], ["O", 0.8426, 0.1953, 0.9661], ["Sc", 0.765, 0.2633, 0.7763], ["O", 0.167, 0.334, 0.6315], ["O", 0.9927, 0.999, 0.9643], ["Sc", 0.5264, 0.8433, 0.9362], ["O", 0.8262, 0.9893, 0.7305], ["O", 0.5059, 0.7212, 0.898], ["O", 0.8905, 0.3499, 0.7391], ["O", 0.8493, 0.6656, 0.963], ["O", 0.7682, 0.1004, 0.8544], ["Sc", 0.5541, 0.632, 0.8642], ["Sc", 0.4709, 0.309, 0.8736], ["Sc", 0.0084, 0.8485, 0.9387], ["O", 0.6491, 0.1095, 0.7458], ["Sr", 0.0166, 0.9135, 0.7257], ["O", 0.0131, 0.4977, 0.6298], ["O", 0.9941, 0.0391, 0.8482], ["O", 0.6178, 0.8689, 0.7913], ["O", 0.8132, 0.3067, 0.6809], ["O", 0.3339, 0.6714, 0.6302], ["Sc", 0.8901, 0.6809, 0.8831], ["O", 0.9956, 0.9973, 0.6306], ["Sc", 0.8686, 0.069, 0.9421], ["O", 0.0546, 0.3821, 0.85], ["Sc", 0.2, 0.1679, 0.6604], ["O", 0.4986, 0.513, 0.6295], ["O", 0.4996, 0.998, 0.9632], ["Sc", 0.6661, 0.1749, 0.8856], ["O", 0.6657, 0.8495, 0.63], ["Sc", 0.9906, 0.8195, 0.6583], ["O", 0.66, 0.6469, 0.7411], ["O", 0.5091, 0.1905, 0.9056], ["Sc", 0.6553, 0.7895, 0.7147], ["Sc", 0.3531, 0.7459, 0.8788], ["O", 0.492, 0.4964, 0.963], ["O", 0.6612, 0.3327, 0.63], ["Sc", 0.7005, 0.4807, 0.8307], ["Sc", 0.0002, 0.3395, 0.6593], ["O", 0.3399, 0.1744, 0.9638], ["O", 0.7102, 0.6507, 0.8071], ["O", 0.8185, 0.8181, 0.6827], ["O", 0.9241, 0.8867, 0.782], ["Sr", 0.6627, 0.5115, 0.6655], ["O", 0.6845, 0.5395, 0.8773], ["O", 0.1822, 0.0011, 0.9144], ["O", 0.3555, 0.345, 0.6788], ["O", 0.892, 0.8517, 0.9018], ["Sc", 0.3314, 0.3395, 0.9422], ["Sc", 0.3467, 0.4958, 0.6587], ["O", 0.6887, 0.8686, 0.9633], ["O", 0.9378, 0.6929, 0.8402], ["O", 0.3458, 0.6835, 0.9631], ["O", 0.7177, 0.8257, 0.8497], ["Sc", 0.1556, 0.1123, 0.8836], ["Sc", 0.8127, 0.9865, 0.7725], ["O", 0.9928, 0.6639, 0.917], ["O", 0.4933, 0.7983, 0.7386], ["O", 0.6672, 0.0051, 0.6795]]}, "structure_after_r2scan": {"lattice_angstrom": [[9.228, 5.328, 0.0], [-9.228, 5.328, 0.0], [0.0, 0.0, 46.122]], "sites_fractional": [["Si", 0.9994, 0.4989, 0.5945], ["Si", 0.1636, 0.8313, 0.5942], ["Si", 0.9994, 0.999, 0.5941], ["Si", 0.1652, 0.3313, 0.5948], ["Si", 0.3312, 0.6657, 0.5939], ["Si", 0.3314, 0.1655, 0.5955], ["Si", 0.4998, 0.5007, 0.5944], ["Si", 0.6645, 0.8328, 0.5942], ["Si", 0.4977, 0.9991, 0.5941], ["Si", 0.6644, 0.3343, 0.5947], ["Si", 0.832, 0.6663, 0.5943], ["Si", 0.8318, 0.1662, 0.5934], ["C", 0.1652, 0.6656, 0.5806], ["C", 0.3315, 0.9988, 0.5812], ["C", 0.1651, 0.166, 0.581], ["C", 0.3312, 0.4988, 0.5811], ["C", 0.4978, 0.8324, 0.5807], ["C", 0.4984, 0.333, 0.5811], ["C", 0.6658, 0.6672, 0.5807], ["C", 0.8324, 0.9997, 0.5809], ["C", 0.6651, 0.1667, 0.5809], ["C", 0.8327, 0.4993, 0.5812], ["C", 0.9988, 0.8333, 0.5805], ["C", 0.9992, 0.3321, 0.5809], ["Si", 0.1663, 0.6665, 0.5397], ["Si", 0.3329, 0.9997, 0.54], ["Si", 0.1664, 0.1666, 0.5399], ["Si", 0.3327, 0.4995, 0.5398], ["Si", 0.4993, 0.8329, 0.5396], ["Si", 0.4997, 0.3332, 0.54], ["Si", 0.6665, 0.6667, 0.5398], ["Si", 0.8333, 0.9998, 0.5397], ["Si", 0.6662, 0.1668, 0.5397], ["Si", 0.8332, 0.4998, 0.5399], ["Si", 0.9998, 0.8334, 0.5396], ["Si", 1.0, 0.333, 0.5397], ["C", 0.1667, 0.5, 0.526], ["C", 0.3333, 0.8333, 0.526], ["C", 0.1667, 1.0, 0.526], ["C", 0.3333, 0.3333, 0.526], ["C", 0.5, 0.6667, 0.526], ["C", 0.5, 0.1667, 0.526], ["C", 0.6667, 0.5, 0.526], ["C", 0.8333, 0.8333, 0.526], ["C", 0.6667, 1.0, 0.526], ["C", 0.8333, 0.3333, 0.526], ["C", 0.0, 0.6667, 0.526], ["C", 0.0, 0.1667, 0.526], ["Si", 0.1667, 0.5, 0.485], ["Si", 0.3333, 0.8333, 0.485], ["Si", 0.1667, 1.0, 0.485], ["Si", 0.3333, 0.3333, 0.485], ["Si", 0.5, 0.6667, 0.485], ["Si", 0.5, 0.1667, 0.485], ["Si", 0.6667, 0.5, 0.485], ["Si", 0.8333, 0.8333, 0.485], ["Si", 0.6667, 1.0, 0.485], ["Si", 0.8333, 0.3333, 0.485], ["Si", 0.0, 0.6667, 0.485], ["Si", 0.0, 0.1667, 0.485], ["C", 0.1667, 0.6667, 0.4713], ["C", 0.3333, 0.0, 0.4713], ["C", 0.1667, 0.1667, 0.4713], ["C", 0.3333, 0.5, 0.4713], ["C", 0.5, 0.8333, 0.4713], ["C", 0.5, 0.3333, 0.4713], ["C", 0.6667, 0.6667, 0.4713], ["C", 0.8333, 0.0, 0.4713], ["C", 0.6667, 0.1667, 0.4713], ["C", 0.8333, 0.5, 0.4713], ["C", 0.0, 0.8333, 0.4713], ["C", 0.0, 0.3333, 0.4713], ["Si", 0.1667, 0.6667, 0.4304], ["Si", 0.3333, 0.0, 0.4304], ["Si", 0.1667, 0.1667, 0.4304], ["Si", 0.3333, 0.5, 0.4304], ["Si", 0.5, 0.8333, 0.4304], ["Si", 0.5, 0.3333, 0.4304], ["Si", 0.6667, 0.6667, 0.4304], ["Si", 0.8333, 0.0, 0.4304], ["Si", 0.6667, 0.1667, 0.4304], ["Si", 0.8333, 0.5, 0.4304], ["Si", 0.0, 0.8333, 0.4304], ["Si", 0.0, 0.3333, 0.4304], ["C", 1.0, 0.5, 0.4169], ["C", 0.1667, 0.8333, 0.4169], ["C", 0.0, 0.0, 0.4169], ["C", 0.1667, 0.3333, 0.4169], ["C", 0.3333, 0.6667, 0.4169], ["C", 0.3333, 0.1667, 0.4169], ["C", 0.5, 0.5, 0.4169], ["C", 0.6667, 0.8333, 0.4169], ["C", 0.5, 1.0, 0.4169], ["C", 0.6667, 0.3333, 0.4169], ["C", 0.8333, 0.6667, 0.4169], ["C", 0.8333, 0.1667, 0.4169], ["Si", 1.0, 0.5, 0.3758], ["Si", 0.1667, 0.8333, 0.3758], ["Si", 0.0, 0.0, 0.3758], ["Si", 0.1667, 0.3333, 0.3758], ["Si", 0.3333, 0.6667, 0.3758], ["Si", 0.3333, 0.1667, 0.3758], ["Si", 0.5, 0.5, 0.3758], ["Si", 0.6667, 0.8333, 0.3758], ["Si", 0.5, 1.0, 0.3758], ["Si", 0.6667, 0.3333, 0.3758], ["Si", 0.8333, 0.6667, 0.3758], ["Si", 0.8333, 0.1667, 0.3758], ["C", 0.1667, 0.6667, 0.3621], ["C", 0.3333, 0.0, 0.3621], ["C", 0.1667, 0.1667, 0.3621], ["C", 0.3333, 0.5, 0.3621], ["C", 0.5, 0.8333, 0.3621], ["C", 0.5, 0.3333, 0.3621], ["C", 0.6667, 0.6667, 0.3621], ["C", 0.8333, 0.0, 0.3621], ["C", 0.6667, 0.1667, 0.3621], ["C", 0.8333, 0.5, 0.3621], ["C", 0.0, 0.8333, 0.3621], ["C", 0.0, 0.3333, 0.3621], ["H", 0.1667, 0.6667, 0.3389], ["H", 0.3333, 0.0, 0.3389], ["H", 0.1667, 0.1667, 0.3389], ["H", 0.3333, 0.5, 0.3389], ["H", 0.5, 0.8333, 0.3389], ["H", 0.5, 0.3333, 0.3389], ["H", 0.6667, 0.6667, 0.3389], ["H", 0.8333, 0.0, 0.3389], ["H", 0.6667, 0.1667, 0.3389], ["H", 0.8333, 0.5, 0.3389], ["H", 0.0, 0.8333, 0.3389], ["H", 0.0, 0.3333, 0.3389], ["Si", 0.0012, 0.4991, 0.0007], ["Si", 0.1682, 0.8333, 0.9999], ["Si", 0.9998, 0.9994, 0.0005], ["Si", 0.1665, 0.3327, 0.9993], ["Si", 0.3358, 0.6665, 0.9997], ["Si", 0.3347, 0.1669, 0.9999], ["Si", 0.4997, 0.4998, 0.9987], ["Si", 0.671, 0.8373, 0.9997], ["Si", 0.5011, 0.9989, 0.9991], ["Si", 0.6651, 0.3322, 0.0], ["Si", 0.8335, 0.6624, 0.9991], ["Si", 0.8344, 0.1717, 0.001], ["C", 0.1685, 0.6672, 0.0132], ["C", 0.3345, 0.9999, 0.013], ["C", 0.1672, 0.166, 0.0132], ["C", 0.3334, 0.4997, 0.0131], ["C", 0.5021, 0.8333, 0.0132], ["C", 0.4998, 0.3338, 0.0134], ["C", 0.6681, 0.6674, 0.0121], ["C", 0.8354, 0.003, 0.0138], ["C", 0.665, 0.1657, 0.0136], ["C", 0.8339, 0.4983, 0.0138], ["C", 0.0003, 0.8321, 0.013], ["C", 0.0025, 0.3349, 0.0139], ["Si", 0.167, 0.6667, 0.0544], ["Si", 0.3336, 0.0001, 0.0543], ["Si", 0.1668, 0.1666, 0.0543], ["Si", 0.3333, 0.4998, 0.0542], ["Si", 0.5004, 0.8332, 0.0543], ["Si", 0.4998, 0.3334, 0.0543], ["Si", 0.6667, 0.6665, 0.0539], ["Si", 0.8335, 0.0004, 0.0546], ["Si", 0.6659, 0.1662, 0.0545], ["Si", 0.8333, 0.4996, 0.0545], ["Si", 1.0, 0.8329, 0.0543], ["Si", 0.0007, 0.3337, 0.0547], ["C", 0.1667, 0.5, 0.0681], ["C", 0.3333, 0.8333, 0.0681], ["C", 0.1667, 1.0, 0.0681], ["C", 0.3333, 0.3333, 0.0681], ["C", 0.5, 0.6667, 0.0681], ["C", 0.5, 0.1667, 0.0681], ["C", 0.6667, 0.5, 0.0681], ["C", 0.8333, 0.8333, 0.0681], ["C", 0.6667, 1.0, 0.0681], ["C", 0.8333, 0.3333, 0.0681], ["C", 0.0, 0.6667, 0.0681], ["C", 0.0, 0.1667, 0.0681], ["Si", 0.1667, 0.5, 0.1092], ["Si", 0.3333, 0.8333, 0.1092], ["Si", 0.1667, 1.0, 0.1092], ["Si", 0.3333, 0.3333, 0.1092], ["Si", 0.5, 0.6667, 0.1092], ["Si", 0.5, 0.1667, 0.1092], ["Si", 0.6667, 0.5, 0.1092], ["Si", 0.8333, 0.8333, 0.1092], ["Si", 0.6667, 1.0, 0.1092], ["Si", 0.8333, 0.3333, 0.1092], ["Si", 0.0, 0.6667, 0.1092], ["Si", 0.0, 0.1667, 0.1092], ["C", 0.1667, 0.6667, 0.1229], ["C", 0.3333, 0.0, 0.1229], ["C", 0.1667, 0.1667, 0.1229], ["C", 0.3333, 0.5, 0.1229], ["C", 0.5, 0.8333, 0.1229], ["C", 0.5, 0.3333, 0.1229], ["C", 0.6667, 0.6667, 0.1229], ["C", 0.8333, 0.0, 0.1229], ["C", 0.6667, 0.1667, 0.1229], ["C", 0.8333, 0.5, 0.1229], ["C", 0.0, 0.8333, 0.1229], ["C", 0.0, 0.3333, 0.1229], ["Si", 0.1667, 0.6667, 0.1638], ["Si", 0.3333, 0.0, 0.1638], ["Si", 0.1667, 0.1667, 0.1638], ["Si", 0.3333, 0.5, 0.1638], ["Si", 0.5, 0.8333, 0.1638], ["Si", 0.5, 0.3333, 0.1638], ["Si", 0.6667, 0.6667, 0.1638], ["Si", 0.8333, 0.0, 0.1638], ["Si", 0.6667, 0.1667, 0.1638], ["Si", 0.8333, 0.5, 0.1638], ["Si", 0.0, 0.8333, 0.1638], ["Si", 0.0, 0.3333, 0.1638], ["C", 1.0, 0.5, 0.1773], ["C", 0.1667, 0.8333, 0.1773], ["C", 0.0, 0.0, 0.1773], ["C", 0.1667, 0.3333, 0.1773], ["C", 0.3333, 0.6667, 0.1773], ["C", 0.3333, 0.1667, 0.1773], ["C", 0.5, 0.5, 0.1773], ["C", 0.6667, 0.8333, 0.1773], ["C", 0.5, 1.0, 0.1773], ["C", 0.6667, 0.3333, 0.1773], ["C", 0.8333, 0.6667, 0.1773], ["C", 0.8333, 0.1667, 0.1773], ["Si", 1.0, 0.5, 0.2184], ["Si", 0.1667, 0.8333, 0.2184], ["Si", 0.0, 0.0, 0.2184], ["Si", 0.1667, 0.3333, 0.2184], ["Si", 0.3333, 0.6667, 0.2184], ["Si", 0.3333, 0.1667, 0.2184], ["Si", 0.5, 0.5, 0.2184], ["Si", 0.6667, 0.8333, 0.2184], ["Si", 0.5, 1.0, 0.2184], ["Si", 0.6667, 0.3333, 0.2184], ["Si", 0.8333, 0.6667, 0.2184], ["Si", 0.8333, 0.1667, 0.2184], ["C", 0.1667, 0.6667, 0.232], ["C", 0.3333, 0.0, 0.232], ["C", 0.1667, 0.1667, 0.232], ["C", 0.3333, 0.5, 0.232], ["C", 0.5, 0.8333, 0.232], ["C", 0.5, 0.3333, 0.232], ["C", 0.6667, 0.6667, 0.232], ["C", 0.8333, 0.0, 0.232], ["C", 0.6667, 0.1667, 0.232], ["C", 0.8333, 0.5, 0.232], ["C", 0.0, 0.8333, 0.232], ["C", 0.0, 0.3333, 0.232], ["H", 0.1667, 0.6667, 0.2552], ["H", 0.3333, 0.0, 0.2552], ["H", 0.1667, 0.1667, 0.2552], ["H", 0.3333, 0.5, 0.2552], ["H", 0.5, 0.8333, 0.2552], ["H", 0.5, 0.3333, 0.2552], ["H", 0.6667, 0.6667, 0.2552], ["H", 0.8333, 0.0, 0.2552], ["H", 0.6667, 0.1667, 0.2552], ["H", 0.8333, 0.5, 0.2552], ["H", 0.0, 0.8333, 0.2552], ["H", 0.0, 0.3333, 0.2552], ["O", 0.8305, 0.1678, 0.6301], ["O", 0.316, 0.8829, 0.7949], ["O", 0.1275, 0.9829, 0.6823], ["Sc", 0.1557, 0.6685, 0.6573], ["O", 0.4876, 0.4306, 0.8399], ["O", 0.8345, 0.6695, 0.6294], ["O", 0.3278, 0.8005, 0.6827], ["O", 0.1693, 0.8326, 0.9634], ["O", 0.9753, 0.161, 0.6803], ["O", 0.1762, 0.5519, 0.9015], ["Sc", 0.5853, 0.8912, 0.8335], ["Sc", 0.8088, 0.1495, 0.7137], ["O", 0.1557, 0.5027, 0.6826], ["O", 0.1776, 0.5975, 0.7425], ["Sc", 0.8581, 0.7966, 0.8244], ["O", 0.4182, 0.67, 0.8433], ["Sc", 0.9943, 0.5163, 0.7193], ["Sc", 0.6666, 0.1737, 0.6529], ["O", 0.3218, 0.1609, 0.6301], ["Sr", 0.1028, 0.6548, 0.7873], ["O", 0.4861, 0.6654, 0.683], ["O", 0.6888, 0.9935, 0.9119], ["Sc", 0.8089, 0.948, 0.8827], ["O", 0.1687, 0.3264, 0.9637], ["Sc", 0.4933, 0.8356, 0.6564], ["Sc", 0.4914, 0.9201, 0.7702], ["O", 0.8872, 0.1436, 0.7914], ["O", 0.757, 0.4146, 0.7905], ["O", 0.9847, 0.1363, 0.9024], ["Sc", 0.3587, 0.0238, 0.9349], ["O", 0.0057, 0.5016, 0.9645], ["O", 0.9516, 0.6376, 0.7473], ["Sc", 0.9461, 0.1609, 0.8327], ["O", 0.8371, 0.3286, 0.9033], ["O", 0.6681, 0.3347, 0.9649], ["Sc", 0.8311, 0.983, 0.6574], ["O", 0.6064, 0.2482, 0.8497], ["O", 0.3413, 0.8343, 0.9168], ["O", 0.9972, 0.6621, 0.6838], ["Sc", 0.8284, 0.4491, 0.9401], ["O", 0.4517, 0.9307, 0.8579], ["Sc", 0.1706, 0.6569, 0.938], ["O", 0.5905, 0.0713, 0.8036], ["Sc", 0.0303, 0.3491, 0.892], ["O", 0.3079, 0.3002, 0.8981], ["Sc", 0.3278, 0.6651, 0.712], ["Sr", 0.4494, 0.5636, 0.8], ["Sc", 0.7721, 0.5994, 0.7669], ["O", 0.1494, 0.8166, 0.6297], ["O", 0.5064, 0.0008, 0.6301], ["Sc", 0.4181, 0.0468, 0.8288], ["O", 0.3009, 0.1117, 0.8535], ["O", 0.8405, 0.1849, 0.9657], ["Sc", 0.7618, 0.2338, 0.7769], ["O", 0.1633, 0.3301, 0.6314], ["O", 0.9874, 0.9893, 0.9644], ["Sc", 0.5156, 0.8284, 0.9376], ["O", 0.8267, 0.9704, 0.7299], ["O", 0.4894, 0.6983, 0.9011], ["O", 0.8955, 0.3256, 0.7406], ["O", 0.8445, 0.6546, 0.9637], ["O", 0.7574, 0.0688, 0.8543], ["Sc", 0.5333, 0.5976, 0.8694], ["Sc", 0.4657, 0.2841, 0.8749], ["Sc", 0.997, 0.8314, 0.9398], ["O", 0.6508, 0.0832, 0.747], ["Sr", 0.9973, 0.866, 0.7237], ["O", 0.0112, 0.4949, 0.6301], ["O", 0.9778, 0.9997, 0.8487], ["O", 0.6049, 0.8334, 0.7926], ["O", 0.8167, 0.3045, 0.6828], ["O", 0.3307, 0.6676, 0.6303], ["Sc", 0.8629, 0.6557, 0.8854], ["O", 0.996, 0.9961, 0.6305], ["Sc", 0.8572, 0.0506, 0.9424], ["O", 0.0533, 0.346, 0.8503], ["Sc", 0.1928, 0.162, 0.6609], ["O", 0.4992, 0.5074, 0.6296], ["O", 0.4927, 0.9882, 0.9635], ["Sc", 0.6598, 0.1509, 0.8857], ["O", 0.6623, 0.845, 0.6298], ["Sc", 0.9927, 0.819, 0.6569], ["O", 0.6748, 0.6333, 0.7349], ["O", 0.5028, 0.165, 0.906], ["Sc", 0.6539, 0.778, 0.7123], ["Sc", 0.3409, 0.7257, 0.8804], ["O", 0.4878, 0.4905, 0.9635], ["O", 0.6636, 0.3302, 0.6305], ["Sc", 0.6916, 0.4541, 0.8302], ["Sc", 0.9973, 0.334, 0.6585], ["O", 0.3349, 0.1672, 0.9637], ["O", 0.6893, 0.6139, 0.805], ["O", 0.8136, 0.8104, 0.6804], ["O", 0.9055, 0.8456, 0.7815], ["Sr", 0.6698, 0.5187, 0.6657], ["O", 0.6595, 0.5059, 0.8837], ["O", 0.1697, 0.9815, 0.914], ["O", 0.3409, 0.3412, 0.6801], ["O", 0.8678, 0.8248, 0.9053], ["Sc", 0.3302, 0.334, 0.9424], ["Sc", 0.345, 0.4898, 0.6571], ["O", 0.6821, 0.8597, 0.9639], ["O", 0.8991, 0.6502, 0.842], ["O", 0.338, 0.6738, 0.9638], ["O", 0.7004, 0.785, 0.8522], ["Sc", 0.1494, 0.0941, 0.8833], ["Sc", 0.7987, 0.9512, 0.7715], ["O", 0.9803, 0.6452, 0.9172], ["O", 0.4944, 0.7813, 0.7381], ["O", 0.6655, 0.9992, 0.6797]]}, "definitions": "The barrier for holes is the channel's valence edge less the insulator's, and that for electrons is the insulator's conduction edge less the channel's. By our own rule, the glass's valence edge passes over one filled level for every 20 anions, which in oxides usually puts it 0.2 to 0.7 eV under the highest, and with nitrogen can put it further. Its conduction edge passes over up to as many empty levels that are spread over fewer than ten atoms.", "run_times": ["r²SCAN and HSE06 on the channel's crystal (8 atoms): 8 s on 16 vCPUs (Intel Xeon).", "melt, quench and vibrations of the glass with PET-MAD, 6 runs (103 atoms): 1,212 to 1,484 s each on 4 vCPUs (Intel Xeon).", "r²SCAN relaxation of the glass in the DFT code, 6 runs (103 atoms): 167 to 566 s each on 16 vCPUs (AMD EPYC, Intel Xeon).", "levels of the glass in the DFT code, once with HSE06 and twice with dielectric-dependent PBE0, 6 runs (103 atoms): 235 to 528 s each on 16 vCPUs (AMD EPYC, Intel Xeon).", "melt and quench of the insulator on the channel with PET-MAD, 10 runs (278 atoms): 946 to 2,512 s each on 16 vCPUs (AMD EPYC, Intel Xeon).", "r²SCAN relaxation of the stack in the DFT code, 10 runs (374 atoms): 227 to 465 s each on 16 vCPUs (AMD EPYC, Intel Xeon)."]}